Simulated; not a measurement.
{"formula": "Ca4AlSn3", "space_group": "I4/mcm", "property": "orbital make-up of the electronic states", "method": {"name": "r²SCAN, with Löwdin's projections of the states", "program": "our DFT code", "known_error": "In our tests on 61 crystals, our DFT code and VASP agreed within 0.05 eV on a centre and 1 point on a share nine times in ten, but another choice of orbitals often changes a share by 10 to 60% of itself, and typically moves a centre by 0.1 eV, or by 0.3 for an early metal's d and 0.7 for a metal's p."}, "notes": ["Our DFT code projects the states on free atoms' orbitals, made orthogonal by Löwdin's method, and our own script averages over energy, so counts and shares are approximate.", "A shell's centre is the mean energy of the middle 80% of its filled states, over all its element's atoms, and its marks are the means around their 10% and 90% points. Its count includes its share of the bonds, so a formally empty shell has one too.", "Energies are from the Fermi level, and states are counted down to −17 eV. A shell may have gaps between its marks, so its centre is a mean and needn't be a level. Weight in a distant band can pull a mark far out, and the centre too.", "Densities of states are of both spins, and are converged to about 5%, except beside narrow peaks and in dips. Those at the Fermi level are averaged over about 0.1 eV, so beside a steep edge they take in its tail.", "The rest of the states lies in shells that aren't named, such as most elements' outer s, or in no orbital, as between the atoms. Most metals' empty p shells aren't projected on, so their neighbours' counts and shares take in part of that weight.", "The empty d shell of Ca is projected on for the shares, and not for the counts.", "The d shell of Ca is wide enough to take in part of the neighbours' states, so its weight at the Fermi level can be too high.", "These states are calculated without spin–orbit coupling, which would split Sn 5p."], "structure": {"cell": {"a": 12.138, "c": 6.023}, "sites": [["Ca", "16k", 0.0832, 0.2154, 0], ["Al", "4b", 0, 0.5, 0.25], ["Sn", "4a", 0, 0, 0.25], ["Sn", "8h", 0.1459, 0.6459, 0]], "relaxed_in": "r²SCAN", "starting_structure": "a calculated one from the Alexandria database"}, "values": {"filled_shells": {"Al 3p": {"electrons_per_atom": 2.1, "centre_eV": -4.23, "lower_mark_eV": -8.0, "upper_mark_eV": -1.7}, "Sn 5s": {"electrons_per_atom": 1.6, "centre_eV": -7.37, "lower_mark_eV": -8.9, "upper_mark_eV": -3.9}, "Sn 5p": {"electrons_per_atom": 3.9, "centre_eV": -2.07, "lower_mark_eV": -4.4, "upper_mark_eV": -0.8}}, "states_at_the_fermi_level_per_eV_per_atom": 0.12, "mean_states_per_eV_per_atom_in_ranges_from_the_fermi_level": {"−1.5 to 0 eV": 0.47, "−0.3 to 0 eV": 0.081, "0 to 0.3 eV": 0.28, "0 to 1.5 eV": 0.58}, "shares_at_the_fermi_level_percent": {"Ca 3d": 34, "Sn 5p": 23, "Al 3p": 9, "Sn 5s": 4, "the rest": 30}, "states_at_the_fermi_level_per_eV_per_atom_of_its_element": {"Ca 3d": 0.081, "Al 3p": 0.084, "Sn 5s": 0.013, "Sn 5p": 0.072}}, "ground_state": {"method": "r²SCAN", "program": "our DFT code", "energy_above_hull_meV_per_atom": 26, "magnetic_order": "none"}, "notes_on_the_results": {"notes": ["Within 1.5 eV of the Fermi level the density of states, per eV and atom and averaged over about 0.1 eV, is highest (0.88) at −0.90 eV. It stays above half of that from −2.93 to −0.63 eV, which reaches beyond those 1.5 eV. Within 1.5 eV of the Fermi level it is lowest (0.038) at −0.35 eV."]}, "run_times": {"this_property": ["Our DFT code, r²SCAN single point with density of states, 2 runs (16 atoms, 7×7×7 k-mesh, 12×12×12 k-mesh for the density of states): 53 to 54 s each on 16 vCPUs (AMD EPYC).", "Of these, the runs added for the analysis of the shells (methods run: r²SCAN) used 14 vCPU-minutes.", "Of these, the runs added for the analysis of the Fermi level (methods run: r²SCAN) used 14 vCPU-minutes.", "A calculation may also rest on runs that weren't added for it."]}}